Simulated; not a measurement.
{"formula": "WMo3Fe8", "space_group": "P3m1", "property": "magnetocrystalline anisotropy and orbital moments", "method": {"name": "r²SCAN with spin–orbit coupling, in the projected form, by second variation, summed by tetrahedra, without the spins' canting", "program": "dft", "known_error": "On 20 ferromagnetic metals in our tests, given their measured structures and orders, it had the measured easy direction for 16 and the anisotropy constant within a factor of two for 10, but another order can reverse its sign. r²SCAN has no unique form for spins that can tilt. On 60 random magnets with small cells, in the DFT code but with smearing, older PAW data and coarser k-meshes, the spin–orbit part in its multicollinear form, which we trust less, differed from the projected form's by a median of 21%, and had the other sign for 6."}, "notes": ["With so heavy an element, second variation can be a third off a self-consistent result.", "The anisotropy is for 0 K, and includes the dipolar energy. We haven't tested the orbital moments against measurements.", "An element's sites are numbered as they come in the structure.", "The remaining notes are on the crystal's structure and ground state.", "r²SCAN puts the magnetic metals Cr, Fe and Co too low in energy beside many of their compounds, so one that has been made can seem unstable, most of all where that element is among its competing phases.", "r²SCAN can give a metal moments that are too large, or that the real one lacks, and can choose the wrong order."], "values": {"anisotropy_constant_MJ_per_m3": -0.96, "anisotropy_energy_meV_per_magnetic_atom": -0.12, "easy_plane_at_right_angles_to": "c", "direction_is_clear_of_the_k_point_error": true, "field_that_turns_it_out_of_the_plane_T": 1.5, "spin_magnetisation_T": 1.59, "orbital_moments_μB": {"spins along c": {"Mo1": -0.007, "Mo2": -0.01, "Mo3": -0.023, "Fe1": 0.054, "Fe2": 0.079, "Fe3": 0.052, "Fe4": 0.042}, "spins along a": {"Mo1": -0.018, "Mo2": -0.012, "Mo3": -0.025, "Fe1": 0.042, "Fe2": 0.047, "Fe3": 0.056, "Fe4": 0.053}}}, "structure": {"cell": {"a": 4.799, "c": 7.823}, "sites": [["W", "1a", 0, 0, 0], ["Mo", "1a", 0, 0, 0.3783], ["Mo", "1b", "1/3", "2/3", 0.4999], ["Mo", "1b", "1/3", "2/3", 0.8794], ["Fe", "1c", "2/3", "1/3", 0.4394], ["Fe", "1c", "2/3", "1/3", 0.9394], ["Fe", "3d", 0.497, 0.503, 0.1891], ["Fe", "3d", 0.8364, 0.1636, 0.6898]], "relaxed_in": "r²SCAN", "starting_structure": "a calculated one from the Alexandria database"}, "ground_state": {"method": "r²SCAN", "program": "dft", "energy_above_hull_meV_per_atom": 140, "magnetic_order": "ferromagnetic"}, "notes_on_the_results": {"notes": ["Spin–orbit coupling is added to the collinear state by second variation. In r²SCAN the spin moments within atomic spheres are Mo1 0.18, Mo2 0.15, Mo3 0.26, Fe1 2.73, Fe2 2.70, Fe3 2.69, Fe4 2.70 μB.", "The spins lie in the plane at right angles to c. Along c they cost 0.117 meV per magnetic atom more, so K = −0.96 MJ/m³, to within about 0.03 from the k-points and how they are summed.", "In meV per magnetic atom, the energy along a less that along c is made of −0.115 from spin–orbit coupling in second variation with smearing, −0.001 from removing the smearing and −0.001 from the dipolar fields between the atoms (without a sample's shape). Half the change in each element's spin–orbit energy is W −0.049, Mo −0.086, Fe +0.035. That splits what two elements cause together equally between them, and would add up to the first part if second order were exact.", "Orbital moments are means over a site's atoms, projected on orthogonalised (Löwdin) atomic orbitals, in second variation, and positive where parallel to the atom's spin.", "As a magnet it has no easy axis, and so no magnetic hardness.", "The dipolar part is summed over the spin density of the run without spin–orbit coupling. It leaves out each atom's field on itself, taking an atom to be all the points that lie nearest to it.", "In its projected form, r²SCAN sees the spin density only along the direction that is being tested, so a tilt of the spins away from that direction has no exchange field. Symmetry lets the spins cant when they lie along some of these directions. The projected form leaves out the energy of that canting, which can exceed the whole anisotropy, and reverse its sign.", "The finest k-mesh has 7,776 points. The directions' energies are summed on it by tetrahedra, which have no smearing but converge more slowly with the k-mesh. The density, the spin and orbital moments and the elements' shares have a Gaussian smearing of 0.1 eV. The PAW data and the cutoff, of 561 eV, are the defaults of the DFT code."]}, "run_times": {"this_property": ["r²SCAN single point (12 atoms, 288 k-points, spin-polarised): 19 s on 8 vCPUs (Intel Xeon).", "NumPy and SciPy, dipolar sum over the spin density: 4 s on 8 vCPUs (Intel Xeon).", "r²SCAN single point with force-theorem magnetic anisotropy, continued from the converged state, 2 runs (12 atoms, 288 k-points, spin-polarised): 5.2 min (2,304-point k-mesh for the non-self-consistent bands) and 13 min (7,776-point k-mesh for the non-self-consistent bands) on 8 vCPUs (Intel Xeon).", "Together these used 2.4 vCPU-hours."]}}